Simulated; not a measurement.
{"material": "ErAu on β-Ga₂O₃(-201)", "family": "contacts to zinc oxide and gallium oxide", "design": {"semiconductor": "beta-Ga2O3", "face": "(-201)", "contact": "ErAu"}, "name": "ErAu on β-Ga₂O₃(-201)", "semiconductor": "beta-Ga2O3", "semiconductor_face": "(-201)", "contact": "ErAu", "contact_structure": "relaxed from COD 1510124", "contact_space_group": "Pm-3m", "spin": "none, so any magnetic order is left out", "terminating_element": null, "segregated_element": null, "method": "Periodic cells of alternating semiconductor and contact, each with two interfaces and its own orientation of the contact, which takes the strain. The learned potential PET-MAD chose each cell's endings and arrangement. The DFT code then relaxed all but the semiconductor's middle in r²SCAN (PAW, 480 eV). That build's own runs of the bulk crystals set its energies and levels against tables of the crystals' lattices, energies of formation and HSE06 band edges. A barrier joins r²SCAN's Fermi level to the bulk's HSE06 band edges through the electrostatic potential in that middle. It and the interface energy are means of the cell's two interfaces. The interface energy is against the bulk semiconductor and the strained contact, whose strain energy is the learned potential's, at the chemical potentials given, which are in the middle of any range that is left free, and against the pure element for any added atoms. That with no reservoir has each cell at the potentials that favour it least, of those that the two crystals allow. A relaxation has settled once its forces are under 0.12 eV/Å and the next step promises under 0.03 eV, or once they are under 0.35 eV/Å and two steps have gained under 0.03 eV.", "check_against_measurements": {"summary": "This method failed its comparison with measurements on such contacts. Against published electron barriers of 28 contacts on ZnO and β-Ga₂O₃, it was 0.57 eV off (root mean square), and 0.28 eV too low on average. The difference between two contacts was 0.75 eV off, which is worse than the 0.25 eV of predicting none, as it makes barriers vary with the metal far more than measured ones do. Compounds and interface energies are unchecked. That comparison came before the search was made to favour stoichiometric faces, and a rerun of most of its cases was still worse than predicting none. The calculated gaps of ZnO and β-Ga₂O₃ are only 2.50 and 4.19 eV, against a measured 3.35 (as quoted in Allen's thesis, University of Canterbury, 2008) and 4.88 (as quoted by Mock et al., Physical Review B 96, 245205, 2017), so hole barriers are probably too low. So these values are this method's, and aren't known to be a real contact's.", "properties": {}}, "notes": ["the 4f electrons of Er are held in the core, as for a trivalent atom", "every interface is clean and at 0 K; the search lets the outer 3 to 4 Å of each crystal mix, which for a reactive metal can take up most or all of the contact, as that may be only 11 Å thick", "the search is short and can miss the lowest arrangement, and the barriers have no image lowering or band bending", "the k-mesh is shifted to leave out the zone's centre, so states at a band's very edge aren't sampled; a negative barrier means that the Fermi level lies in the band, and its size is rough", "the learned potential was given Y in place of Er", "in choosing the cells, any more or less O than a stoichiometric face has was priced at whichever end of the semiconductor's range of chemical potentials favours it least"], "caution": "Some of these results are doubtful; see the notes after them.", "electron_barrier_eV": -0.37, "hole_barrier_eV": 4.55, "hse06_band_gap_eV": 4.19, "interface_energy_J_per_m2": -3.88, "interface_energy_with_no_reservoir_J_per_m2": -0.94, "values_are": "means over the cells", "cells_without_a_result": 0, "barrier_standard_error_eV": 0.27, "barrier_standard_error_is": "from the 0.27 eV by which such a contact's cells usually scatter", "chemical_potentials_against_the_elements_eV": {"Ga": -2.61, "O": -1.74, "Er": -0.94, "Au": -0.94}, "cells": [{"contact_face": "(111)", "contact_strains_percent": [5.2, -1.8], "area_angstrom2": 67.2, "formula": "Au18Er22Ga54O93", "electron_barrier_eV": -0.37, "hole_barrier_eV": 4.55, "interface_energy_J_per_m2": -3.88, "rough_electron_barriers_at_the_semiconductors_upper_and_lower_faces_from_the_field_in_its_middle_eV": null, "k_mesh": [4, 4, 1], "largest_force_eV_per_angstrom": 0.074, "relaxation_settled": true, "thickest_mixed_layer_angstrom": 2.2, "contact_atoms": 40, "contact_atoms_over_3.6_angstrom_from_the_semiconductors": 19, "structure_from_the_learned_potential": {"lattice_angstrom": [[4.557, 7.369, 0.0], [-4.557, 7.369, 0.0], [2.07, 1.775, 37.494]], "species": ["Au", "Au", "Au", "Au", "Er", "Au", "Au", "O", "O", "O", "Er", "Er", "Er", "Er", "O", "O", "O", "O", "O", "Er", "O", "O", "O", "Ga", "Ga", "Ga", "Ga", "Ga", "Ga", "O", "O", "O", "O", "O", "O", "O", "O", "O", "Ga", "Ga", "Ga", "Ga", "Ga", "Ga", "O", "O", "O", "O", "O", "O", "O", "O", "O", "Ga", "Ga", "Ga", "Ga", "Ga", "Ga", "O", "O", "O", "O", "O", "O", "O", "O", "O", "Ga", "Ga", "Ga", "Ga", "Ga", "Ga", "O", "O", "O", "O", "O", "O", "O", "O", "O", "Ga", "Ga", "Ga", "Ga", "Ga", "Ga", "O", "O", "O", "O", "O", "O", "O", "O", "O", "Ga", "Ga", "Ga", "Ga", "Ga", "Ga", "O", "O", "O", "O", "O", "O", "O", "O", "O", "Ga", "Ga", "Ga", "Ga", "Ga", "Ga", "O", "O", "O", "O", "O", "O", "O", "O", "O", "Ga", "Ga", "Ga", "Ga", "Ga", "Ga", "O", "O", "O", "O", "O", "O", "O", "O", "O", "Ga", "Ga", "Ga", "Ga", "Ga", "Ga", "O", "O", "O", "O", "O", "O", "O", "Er", "Er", "Er", "Er", "O", "Er", "O", "O", "Er", "Au", "Au", "Er", "Au", "Au", "Au", "Au", "Er", "Er", "Er", "Au", "Au", "Au", "Er", "Er", "Er", "Au", "Au", "Au", "Er", "Er", "Er"], "cartesian_positions_angstrom": [[0.39, 2.16, -16.892], [0.232, 12.225, -16.565], [-0.213, 6.666, -16.427], [1.656, 9.774, -15.653], [1.451, 4.236, -15.099], [-2.49, 8.006, -15.362], [1.842, 7.205, -14.635], [-0.251, 3.691, -13.947], [-1.338, 11.112, -14.019], [-3.491, 6.763, -13.387], [-1.584, 5.569, -13.453], [-0.266, 1.539, -13.458], [-0.34, 9.416, -13.087], [-0.662, 12.98, -13.047], [-0.43, 7.212, -12.7], [3.178, 7.384, -11.843], [-1.516, 4.55, -11.464], [1.618, 4.605, -11.441], [0.019, 11.73, -11.438], [1.159, 6.675, -11.423], [1.245, 9.318, -11.35], [0.127, 2.126, -11.328], [-1.54, 9.494, -11.187], [0.023, 3.89, -10.52], [1.567, 11.293, -10.433], [-1.524, 11.31, -10.317], [3.16, 8.597, -10.338], [-2.994, 8.746, -10.15], [-0.045, 8.861, -9.946], [1.52, 7.794, -9.405], [0.079, 5.53, -9.346], [0.09, 0.521, -9.333], [-1.552, 2.923, -9.367], [-1.5, 7.852, -9.314], [3.061, 5.521, -9.195], [1.516, 3.07, -9.23], [-2.994, 5.418, -9.189], [-0.003, 10.497, -9.123], [0.066, 13.614, -8.499], [-1.473, 6.191, -8.513], [1.557, 6.216, -8.388], [-1.528, 2.865, -7.452], [1.496, 2.92, -7.344], [-0.006, 10.342, -7.237], [-0.042, 3.838, -6.953], [-1.558, 11.216, -6.851], [1.566, 11.174, -6.86], [0.016, 13.555, -6.658], [-1.488, 6.194, -6.671], [3.03, 8.568, -6.705], [0.005, 8.607, -6.683], [1.5, 6.191, -6.597], [-3.038, 8.599, -6.676], [-1.516, 7.943, -5.618], [0.001, 0.572, -5.626], [1.514, 7.956, -5.596], [3.034, 5.248, -5.52], [-0.023, 5.23, -5.55], [-3.023, 5.251, -5.563], [3.041, 6.988, -4.6], [-0.004, 6.992, -4.599], [-3.032, 6.985, -4.606], [-1.523, 4.587, -4.561], [0.009, 11.933, -4.6], [1.5, 4.574, -4.576], [-1.518, 9.458, -4.422], [-0.003, 2.087, -4.429], [1.52, 9.453, -4.408], [-1.519, 2.919, -3.778], [0.0, 10.288, -3.778], [1.519, 2.919, -3.778], [3.038, 6.838, -2.711], [0.0, 6.838, -2.711], [-3.038, 6.838, -2.711], [-1.519, 7.698, -2.136], [0.0, 0.329, -2.136], [1.519, 7.698, -2.136], [3.038, 5.181, -1.928], [0.0, 5.181, -1.928], [-3.038, 5.181, -1.928], [-1.519, 2.778, -1.917], [0.0, 10.147, -1.917], [1.519, 2.778, -1.917], [-1.519, 4.521, -0.912], [0.0, 11.89, -0.912], [1.519, 4.521, -0.912], [-1.519, 9.18, -0.887], [0.0, 1.811, -0.887], [1.519, 9.18, -0.887], [-1.519, 10.923, 0.118], [0.0, 3.554, 0.118], [1.519, 10.923, 0.118], [3.038, 8.52, 0.129], [0.0, 8.52, 0.129], [-3.038, 8.52, 0.129], [-1.519, 6.003, 0.337], [0.0, 13.372, 0.337], [1.519, 6.003, 0.337], [3.038, 6.863, 0.912], [0.0, 6.863, 0.912], [-3.038, 6.863, 0.912], [-1.519, 10.782, 1.979], [0.0, 3.413, 1.979], [1.519, 10.782, 1.979], [-1.519, 4.273, 2.554], [0.0, 11.642, 2.554], [1.519, 4.273, 2.554], [-1.519, 9.124, 2.762], [0.0, 1.755, 2.762], [1.519, 9.124, 2.762], [3.038, 6.722, 2.774], [0.0, 6.722, 2.774], [-3.038, 6.722, 2.774], [3.038, 8.465, 3.778], [0.0, 8.465, 3.778], [-3.038, 8.465, 3.778], [-1.519, 5.754, 3.804], [0.0, 13.123, 3.804], [1.519, 5.754, 3.804], [-1.494, 7.496, 4.865], [-0.022, 0.123, 4.827], [1.515, 7.485, 4.864], [3.044, 5.118, 4.914], [0.004, 5.135, 4.877], [-3.045, 5.157, 4.868], [-1.516, 2.565, 5.048], [0.009, 9.902, 5.092], [1.512, 2.54, 5.031], [-1.528, 10.769, 5.557], [0.013, 3.454, 5.569], [1.519, 10.833, 5.537], [4.53, 7.4, 6.649], [-1.446, 7.412, 6.707], [1.505, 7.423, 6.703], [3.015, 8.27, 7.292], [-3.036, 8.126, 7.279], [0.028, 8.222, 7.434], [1.649, 10.948, 7.369], [0.079, 3.323, 7.411], [-1.702, 10.67, 7.427], [0.034, 13.266, 7.801], [-1.282, 5.924, 7.852], [1.663, 5.983, 7.925], [-1.491, 2.613, 8.188], [-1.46, 12.218, 8.3], [-3.141, 9.676, 8.381], [-2.833, 5.153, 8.483], [0.173, 5.739, 9.074], [-0.007, 9.048, 9.293], [-0.235, 1.686, 9.359], [-1.896, 3.86, 9.647], [-1.963, 9.064, 9.685], [0.891, 4.296, 10.006], [-0.918, 12.124, 10.068], [0.032, 7.156, 10.293], [-3.155, 6.016, 10.233], [4.036, 7.06, 10.256], [0.96, 11.2, 11.124], [-0.472, 2.906, 11.161], [-1.95, 7.541, 11.24], [2.172, 9.509, 11.724], [2.201, 4.594, 11.755], [0.519, 0.945, 11.873], [2.7, 6.593, 11.87], [1.242, 7.893, 12.678], [-1.088, 9.721, 13.133], [-0.504, 5.177, 13.173], [0.727, 1.327, 14.0], [0.812, 11.511, 14.269], [-2.097, 6.663, 14.964], [1.702, 4.026, 14.839], [2.481, 8.538, 15.246], [-1.165, 3.932, 15.744], [-0.492, 9.02, 15.859], [-0.718, 13.395, 15.872], [-4.181, 8.796, 17.12], [0.697, 6.271, 16.756], [0.742, 11.266, 17.445], [-2.354, 6.615, 17.963], [-2.445, 11.156, 17.81], [2.19, 8.561, 18.145], [-0.918, 3.847, 18.633], [-0.703, 8.92, 19.025], [-0.654, 13.576, 19.086], [-4.012, 9.036, 20.287], [0.526, 6.104, 20.003], [1.139, 11.336, 20.351]]}, "structure_relaxed_in_r2scan": {"lattice_angstrom": [[4.557, 7.369, 0.0], [-4.557, 7.369, 0.0], [1.989, 1.833, 37.177]], "species": ["Au", "Au", "Au", "Au", "Er", "Au", "Au", "O", "O", "O", "Er", "Er", "Er", "Er", "O", "O", "O", "O", "O", "Er", "O", "O", "O", "Ga", "Ga", "Ga", "Ga", "Ga", "Ga", "O", "O", "O", "O", "O", "O", "O", "O", "O", "Ga", "Ga", "Ga", "Ga", "Ga", "Ga", "O", "O", "O", "O", "O", "O", "O", "O", "O", "Ga", "Ga", "Ga", "Ga", "Ga", "Ga", "O", "O", "O", "O", "O", "O", "O", "O", "O", "Ga", "Ga", "Ga", "Ga", "Ga", "Ga", "O", "O", "O", "O", "O", "O", "O", "O", "O", "Ga", "Ga", "Ga", "Ga", "Ga", "Ga", "O", "O", "O", "O", "O", "O", "O", "O", "O", "Ga", "Ga", "Ga", "Ga", "Ga", "Ga", "O", "O", "O", "O", "O", "O", "O", "O", "O", "Ga", "Ga", "Ga", "Ga", "Ga", "Ga", "O", "O", "O", "O", "O", "O", "O", "O", "O", "Ga", "Ga", "Ga", "Ga", "Ga", "Ga", "O", "O", "O", "O", "O", "O", "O", "O", "O", "Ga", "Ga", "Ga", "Ga", "Ga", "Ga", "O", "O", "O", "O", "O", "O", "O", "Er", "Er", "Er", "Er", "O", "Er", "O", "O", "Er", "Au", "Au", "Er", "Au", "Au", "Au", "Au", "Er", "Er", "Er", "Au", "Au", "Au", "Er", "Er", "Er", "Au", "Au", "Au", "Er", "Er", "Er"], "cartesian_positions_angstrom": [[0.512, 2.124, -16.837], [0.303, 12.088, -16.473], [-0.35, 6.592, -16.255], [1.635, 9.72, -15.55], [1.505, 4.221, -15.018], [-2.392, 8.193, -15.1], [1.82, 7.156, -14.614], [-0.234, 3.72, -13.922], [-1.326, 11.19, -13.908], [-3.394, 6.659, -13.472], [-1.523, 5.588, -13.404], [-0.303, 1.629, -13.454], [-0.419, 9.423, -13.12], [-0.566, 13.023, -13.05], [-0.54, 7.261, -12.519], [3.33, 7.451, -11.866], [-1.575, 4.526, -11.47], [1.566, 4.723, -11.352], [-0.013, 11.818, -11.379], [1.299, 6.799, -11.691], [1.215, 9.33, -11.425], [0.13, 2.191, -11.314], [-1.564, 9.544, -11.197], [-0.009, 3.969, -10.556], [1.526, 11.274, -10.442], [-1.545, 11.336, -10.342], [3.196, 8.604, -10.339], [-3.004, 8.785, -10.158], [-0.074, 8.805, -10.064], [1.511, 7.717, -9.539], [-0.001, 5.442, -9.233], [0.094, 0.538, -9.302], [-1.595, 2.894, -9.355], [-1.528, 7.873, -9.301], [3.07, 5.463, -9.117], [1.531, 3.072, -9.208], [-3.02, 5.389, -9.149], [0.017, 10.413, -9.149], [0.052, 13.618, -8.506], [-1.516, 6.21, -8.52], [1.517, 6.189, -8.464], [-1.534, 2.878, -7.472], [1.506, 2.927, -7.359], [0.001, 10.32, -7.298], [-0.041, 3.79, -6.884], [-1.537, 11.171, -6.803], [1.555, 11.148, -6.822], [0.015, 13.565, -6.637], [-1.511, 6.197, -6.647], [3.028, 8.59, -6.675], [0.004, 8.61, -6.645], [1.499, 6.192, -6.628], [-3.035, 8.618, -6.634], [-1.518, 7.943, -5.623], [-0.001, 0.581, -5.638], [1.516, 7.952, -5.618], [3.038, 5.252, -5.547], [-0.02, 5.234, -5.57], [-3.027, 5.249, -5.567], [3.035, 6.986, -4.59], [-0.001, 6.984, -4.587], [-3.035, 6.985, -4.587], [-1.52, 4.589, -4.545], [0.006, 11.947, -4.567], [1.504, 4.578, -4.569], [-1.518, 9.436, -4.377], [-0.002, 2.068, -4.387], [1.52, 9.434, -4.374], [-1.519, 2.919, -3.778], [0.0, 10.288, -3.778], [1.519, 2.919, -3.778], [3.038, 6.838, -2.711], [0.0, 6.838, -2.711], [-3.038, 6.838, -2.711], [-1.519, 7.698, -2.136], [0.0, 0.329, -2.136], [1.519, 7.698, -2.136], [3.038, 5.181, -1.928], [0.0, 5.181, -1.928], [-3.038, 5.181, -1.928], [-1.519, 2.778, -1.917], [0.0, 10.147, -1.917], [1.519, 2.778, -1.917], [-1.519, 4.521, -0.912], [0.0, 11.89, -0.912], [1.519, 4.521, -0.912], [-1.519, 9.18, -0.887], [0.0, 1.811, -0.887], [1.519, 9.18, -0.887], [-1.519, 10.923, 0.118], [0.0, 3.554, 0.118], [1.519, 10.923, 0.118], [3.038, 8.52, 0.129], [0.0, 8.52, 0.129], [-3.038, 8.52, 0.129], [-1.519, 6.003, 0.337], [0.0, 13.372, 0.337], [1.519, 6.003, 0.337], [3.038, 6.863, 0.912], [0.0, 6.863, 0.912], [-3.038, 6.863, 0.912], [-1.519, 10.782, 1.979], [0.0, 3.413, 1.979], [1.519, 10.782, 1.979], [-1.519, 4.273, 2.554], [0.0, 11.642, 2.554], [1.519, 4.273, 2.554], [-1.519, 9.124, 2.762], [0.0, 1.755, 2.762], [1.519, 9.124, 2.762], [3.038, 6.722, 2.774], [0.0, 6.722, 2.774], [-3.038, 6.722, 2.774], [3.038, 8.465, 3.778], [0.0, 8.465, 3.778], [-3.038, 8.465, 3.778], [-1.519, 5.754, 3.804], [0.0, 13.123, 3.804], [1.519, 5.754, 3.804], [-1.505, 7.497, 4.851], [-0.021, 0.123, 4.824], [1.508, 7.485, 4.849], [3.042, 5.101, 4.876], [0.003, 5.115, 4.846], [-3.045, 5.137, 4.831], [-1.521, 2.584, 5.005], [-0.004, 9.92, 5.064], [1.51, 2.56, 5.003], [-1.538, 10.771, 5.595], [0.006, 3.443, 5.588], [1.514, 10.826, 5.552], [4.527, 7.414, 6.673], [-1.46, 7.432, 6.723], [1.491, 7.42, 6.714], [3.0, 8.294, 7.244], [-3.043, 8.182, 7.25], [0.022, 8.259, 7.407], [1.662, 10.965, 7.365], [0.051, 3.302, 7.417], [-1.728, 10.713, 7.448], [0.048, 13.281, 7.811], [-1.282, 5.927, 7.834], [1.66, 5.986, 7.926], [-1.515, 2.595, 8.223], [-1.448, 12.249, 8.349], [-3.157, 9.702, 8.436], [-2.818, 5.161, 8.509], [0.172, 5.687, 9.071], [-0.021, 9.006, 9.301], [-0.269, 1.646, 9.372], [-1.877, 3.864, 9.65], [-1.963, 9.006, 9.672], [0.931, 4.216, 9.947], [-0.893, 12.152, 10.104], [0.003, 7.14, 10.224], [-3.121, 6.026, 10.261], [4.106, 7.068, 10.356], [0.981, 11.224, 11.133], [-0.459, 2.884, 11.175], [-1.9, 7.534, 11.274], [2.198, 9.562, 11.707], [2.184, 4.624, 11.749], [0.562, 0.95, 11.886], [2.642, 6.621, 11.809], [1.3, 7.973, 12.668], [-1.058, 9.769, 13.084], [-0.474, 5.207, 13.037], [0.823, 1.311, 14.005], [0.841, 11.601, 14.148], [-1.997, 6.661, 14.888], [1.661, 4.046, 14.759], [2.566, 8.511, 15.173], [-1.191, 3.9, 15.643], [-0.401, 8.98, 15.775], [-0.705, 13.382, 15.839], [-4.222, 8.726, 17.087], [0.716, 6.217, 16.768], [0.726, 11.233, 17.285], [-2.337, 6.589, 17.817], [-2.48, 11.087, 17.617], [2.191, 8.531, 18.073], [-0.916, 3.794, 18.474], [-0.717, 8.877, 18.79], [-0.519, 13.727, 19.044], [-3.907, 9.001, 20.097], [0.508, 6.033, 19.829], [1.088, 11.322, 20.104]]}}], "notes_on_the_results": {"why_null": "Values of rough_electron_barriers_at_the_semiconductors_upper_and_lower_faces_from_the_field_in_its_middle_eV that aren't known to be sound are left out.", "notes": ["in cell 1 one or more of the contact's atoms have at least four O neighbours, as in their oxide, which the mixed layer's thickness can miss; the barrier is that of this reacted interface", "in cell 1 the two interfaces together hold much more O than the semiconductor's formula gives, as the search could add and remove atoms; a real contact with less O to draw on could have another barrier", "at electron barriers under 0.31 eV the Fermi level is inside r²SCAN's own conduction band, whose electrons may hold the barrier up", "in its cell the two crystals have mixed, so the interface isn't abrupt: the barrier there is that of the mixed layer found, and not of the contact's own crystal and face, and the interface energy includes the heat of that reaction, as far as this thin cell and short search let it go", "the search could add or remove atoms at the chemical potentials given, as if from a reservoir, and the interface energy includes what that gained; had the two crystals been their only source, with pure elements left over, the same cells would give −0.94 J/m², or less if those elements reacted in turn", "the valence edge is the highest level on the k-mesh, without spin–orbit coupling, so the gap and the hole barrier may be a little over this method's converged values", "the bulk lattices, and any relaxation that isn't's, with its printed forces, are from older builds, which hold a lanthanide's 4f shell in the core by other PAW files: pslibrary's, with an added f projector"]}, "run_times": ["structure search with the learned potential PET-MAD (187 atoms): 975 s on 16 vCPUs (AMD EPYC).", "r²SCAN relaxation (187 atoms): 407 s on 16 vCPUs (Intel Xeon).", "r²SCAN single point of a contact's cell (187 atoms): 88 s on 32 vCPUs (AMD EPYC).", "r²SCAN single point of the bulk semiconductor in the DFT code (10 atoms): 6 s on 16 vCPUs (AMD EPYC).", "r²SCAN single points of the bulk references in the DFT code, 6 runs (1 to 10 atoms): 3 to 8 s each on 8 vCPUs (AMD EPYC, Intel Xeon)."]}